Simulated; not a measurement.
{"formula": "Na3LaY2Te6", "space_group": "C2/m", "property": "relaxed structure and formation energy", "method": {"name": "r²SCAN+rVV10", "program": "dft"}, "notes": ["A learned potential took the relaxation's first steps, and DFT finished it. No distortion of lower symmetry was looked for, except any that an order of spins or orbitals brings, so the crystal may be unstable against one.", "The values with spin–orbit coupling rest on a further run, with no atom moved. All the others leave it out.", "The hull is built from a list of measured and predicted phases of these elements, in the same method. Most of those were relaxed by a learned potential and then loosely by DFT, which in a few left the potential's cell as it was.", "In our tests the cohesive energies of 22 transition metals missed by 0.4 eV per atom on average, and a compound carries its elements' errors in proportion.", "A label such as Na1 counts that element's sites, in the structure's order.", "The formation energy is relative to bcc Na, double hcp La, hcp Y (ferromagnetic in r²SCAN+rVV10, unlike the real metal; the moments lower that metal by about 40 meV per Y atom) and trigonal Te.", "Our list of phases has no other structure of this formula, so none was compared.", "The gap in r²SCAN+rVV10 is typically 20 to 30% too narrow, by our tests.", "With spin–orbit coupling a gap in r²SCAN+rVV10 is usually too narrow, so it needn't be nearer the real one than the gap without."], "structure": {"cell": {"a": 7.742, "b": 13.415, "c": 7.864, "beta": 109.2}, "sites": [["Na", "2a", 0, 0, 0], ["Na", "4g", 0, 0.337, 0], ["La", "2d", 0, 0.5, 0.5], ["Y", "4h", 0, 0.1671, 0.5], ["Te", "4i", 0.2349, 0, 0.7388], ["Te", "8j", 0.2479, 0.1723, 0.2612]], "relaxed_in": "r²SCAN+rVV10", "before_relaxation": {"source": "a calculated one from the Alexandria database", "space_group": "C2/m", "cell": {"a": 7.797, "b": 13.51, "c": 7.99, "beta": 109.03}, "sites": [["Na", "2a", 0, 0, 0], ["Na", "4g", 0, 0.3361, 0], ["La", "2d", 0, 0.5, 0.5], ["Y", "4h", 0, 0.1671, 0.5], ["Te", "4i", 0.2342, 0, 0.7353], ["Te", "8j", 0.2493, 0.172, 0.2647]]}}, "values": {"formation_energy_eV_per_atom": -1.596, "energy_above_hull_meV_per_atom": 4, "cohesive_energy_eV_per_atom": 4.21, "band_gap_eV": 1.6, "gap_is_direct": false, "least_direct_gap_eV": 2.07, "density_g_per_cm3": 4.96, "volume_Å3_per_atom": 32.14, "magnetic_order": "none", "formation_energy_with_spin_orbit_eV_per_atom": -1.588, "band_gap_with_spin_orbit_eV": 1.33, "least_direct_gap_with_spin_orbit_eV": 1.95, "dimensions_of_bonding": 3, "is_polar": false, "nearest_neighbours_Å": {"Y–Te": 3.09, "Na–Te": 3.16, "La–Te": 3.2}, "neighbours": {"Na1": "6 Te (2 at 3.16 and 4 at 3.26 Å) [NaTe₆ octahedron, angles 86 to 94°]", "Na2": "6 Te (2 at 3.19, 2 at 3.23 and 2 at 3.27 Å) [NaTe₆ octahedron, angles 86 to 95°]", "La": "6 Te (4 at 3.20 and 2 at 3.21 Å) [LaTe₆ octahedron]", "Y": "6 Te (2 at 3.09 and 4 at 3.10 Å) [YTe₆ octahedron]", "Te1": "2 Y at 3.10 Å, 3 Na (1 at 3.16 and 2 at 3.23 Å) and 1 La at 3.21 Å", "Te2": "2 Y at 3.09 and 3.10 Å, 3 Na (1 at 3.19, 1 at 3.26 and 1 at 3.27 Å) and 1 La at 3.20 Å"}, "lowest_mixture_of_other_formulas": [{"formula": "NaYTe2", "space_group": "R-3m", "share_of_atoms": 0.667, "formation_energy_eV_per_atom": -1.577, "structure_is_by_analogy": true}, {"formula": "NaLaTe2", "space_group": "R-3m", "share_of_atoms": 0.333, "formation_energy_eV_per_atom": -1.645, "structure_is_by_analogy": true}], "energy_above_that_mixture_meV_per_atom": 4}, "notes_on_the_results": {"notes": ["Through its 6 Te, each Na shares edges with 6 Na, 2 La and 4 Y, and corners with 2 La and 4 Y. Through its 6 Te, La shares edges with 6 Na and 6 Y, and corners with 6 Na. Through its 6 Te, Y shares edges with 6 Na, 3 La and 3 Y, and corners with 6 Na.", "No moments survive from a start with parallel spins.", "The band gap is indirect, from Γ to the zone-boundary point k = (0, 1, 0). The least direct gap lies at a point near k = (0, 0.79, 0). Here k is in the reciprocal axes of the conventional cell."], "on_the_method": {"known_error": "On compounds with a large volume per atom in our tests, it missed measured formation enthalpies by 0.06 eV per atom and volumes by 1.7% on average. Its competing phases and elements may have used any of our builds. Put on one zero, their energies agreed within 0.13 meV per atom in nine of ten, but about one magnetic run in fifty ended in another state."}}, "run_times": {"relaxation_and_ground_state": ["The learned potential PET-MAD, first guess at the structure, which DFT may not use (12 atoms): 13 s on 4 vCPUs (AMD EPYC).", "r²SCAN+rVV10 single point, 2 runs (12 atoms, 3×3×3 k-mesh): 13 s and 46 s (spin-polarised) on 4 vCPUs (Intel Xeon).", "r²SCAN+rVV10 single point (12 atoms, 108 k-points): 15 s on 16 vCPUs (Intel Xeon).", "r²SCAN+rVV10 relaxation (12 atoms, 3×3×3 k-mesh, 4 steps): 12 s on 16 vCPUs (Intel Xeon).", "r²SCAN+rVV10 single point with band energies, 2 runs (12 atoms, 3×3×3 k-mesh): 12 s (bands at 52 k-points) and 17 s (bands at 81 k-points) on 16 vCPUs (Intel Xeon).", "r²SCAN+rVV10 single point with band energies (12 atoms, 3×3×3 k-mesh, bands at 11 k-points): 18 s on 4 vCPUs (Intel Xeon).", "r²SCAN+rVV10+SOC single point with band energies, 2 runs (12 atoms, 3×3×3 k-mesh): 24 s (bands at 12 k-points) and 27 s (with a search for the band edges over many further k-points) on 16 vCPUs (Intel Xeon).", "Together these used 35 vCPU-minutes."]}}